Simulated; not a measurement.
{"series": "A molecule breaks one of a surface atom's bonds (the proton's relay: none; the surface: amorphous SiO₂ with 4.1 Si–CH₃ per nm²; the site: 2; the bond: to *O (a back bond); the atom's end groups: (CH₃)₂; the atom's bonds to the solid: 2)", "what_changes": "the etchant", "about": "These values are gathered from the members' own records, and the series may have further members that aren't given here. A pair of members is compared in the methods that have both. The methods disagree on it if two put it in opposite orders, each by more than any stated margin, and it's otherwise too close to tell if one is within that margin. Signs are counted likewise. A percentage is null where the mean size is within the margin. Agreement between methods doesn't show that they're right.", "quantities": [{"quantity": "the barrier from the lowest earlier minimum on the surface to the saddle, in eV", "methods_and_checks": ["Plane-wave PAW DFT on slabs in VASP 6.6.1, with no zero-point terms. A learned potential proposed the structures, r²SCAN+rVV10 converged them, and any other method is a single point on those. Where 17 saddles from the same search were set against experiments, mostly for small molecules on silicon and metals, r²SCAN+rVV10's energy from the gas was off by 0.38 eV on average (70% of their mean size), and too low in 16. Against seven measured activation energies of eliminations from silanes, halodisilanes and germanes in the gas, r²SCAN+rVV10 with zero-point terms was off by 0.18 eV on average (8%), and missed our mark on the changes between like reactions (0.28 eV off, or about 100% of their mean size). On those molecules ωB97M-V (7%) and CCSD(T) (5%) met our marks. The highest step of one atom's removal didn't predict the measured activation energies of eight whole etches of Si and SiO₂, and missed our mark. Three of those, all by halogens or their atoms, had a stage for which no path to a stable product was found, and the other five were off by 0.8 eV on average (about 80%). These checks, and any counts of repeated searches, are from calculations in our DFT code, another code. The quickest 26 of 28 steps that were searched afresh in both codes had the same sort of outcome, though in one a search found only a part of the path. Their r²SCAN+rVV10 barriers and other energies differed by a mean 0.018 eV (under 2%), and by at most 0.05 eV but for two reaction energies (0.13 and 0.28 eV), whose searches probably found different products. The other 2 weren't compared. RPBE has no dispersion term, so can put a state that dispersion binds, as it does a large adsorbed molecule, far too high. The methods' agreement is therefore also counted without it. A value “on a cluster” is a hybrid's on the slab, corrected to the named method on a cluster that is cut from it, and so isn't independent of that hybrid's."], "members": [{"member": "HCl", "note": "Its own record lists a doubt. Its layer is crowded, and the value includes that strain or its relief.", "r²SCAN+rVV10": 1.38, "CCSD(T) on a cluster": 1.55, "HSE06-D3(BJ)": 1.41, "rev-vdW-DF2": 1.28, "RPBE": 1.52, "ωB97M-V on a cluster": 1.42}, {"member": "HF", "note": "Its own record lists a doubt. Its layer is crowded, and the value includes that strain or its relief.", "r²SCAN+rVV10": 1.29, "CCSD(T) on a cluster": 1.53, "HSE06-D3(BJ)": 1.44, "rev-vdW-DF2": 1.27, "RPBE": 1.49, "ωB97M-V on a cluster": 1.43}, {"member": "H₂O", "note": "Its own record lists a doubt. Its layer is crowded, and the value includes that strain or its relief.", "r²SCAN+rVV10": 1.5, "CCSD(T) on a cluster": 1.69, "HSE06-D3(BJ)": 1.61, "rev-vdW-DF2": 1.43, "RPBE": 1.48, "ωB97M-V on a cluster": 1.6}], "agreement": {"margin": 0.03, "all methods but CCSD(T) on a cluster and RPBE and ωB97M-V on a cluster": {"on_each_member's_sign": {"agree": 3, "disagree": 0}, "on_each_pair's_order": {"agree": 2, "disagree": 0, "too_close_to_tell": 1}}, "all methods": {"on_each_member's_sign": {"agree": 3, "disagree": 0}, "on_each_pair's_order": {"agree": 0, "disagree": 1, "too_close_to_tell": 2}}, "HSE06-D3(BJ) against r²SCAN+rVV10": {"on_each_member's_sign": {"agree": 3, "disagree": 0}, "on_each_pair's_order": {"agree": 2, "disagree": 0, "too_close_to_tell": 1}, "mean_difference": 0.0967, "mean_absolute_difference_as_percent_of_the_mean_size": 7.0, "mean_absolute_difference_in_changes_between_members_as_percent_of_their_mean_size": 57.1}, "rev-vdW-DF2 against r²SCAN+rVV10": {"on_each_member's_sign": {"agree": 3, "disagree": 0}, "on_each_pair's_order": {"agree": 2, "disagree": 0, "too_close_to_tell": 1}, "mean_difference": -0.0633, "mean_absolute_difference_as_percent_of_the_mean_size": 4.6, "mean_absolute_difference_in_changes_between_members_as_percent_of_their_mean_size": 38.1}, "CCSD(T) on a cluster against r²SCAN+rVV10": {"on_each_member's_sign": {"agree": 3, "disagree": 0}, "on_each_pair's_order": {"agree": 2, "disagree": 0, "too_close_to_tell": 1}, "mean_difference": 0.2, "mean_absolute_difference_as_percent_of_the_mean_size": 14.4, "mean_absolute_difference_in_changes_between_members_as_percent_of_their_mean_size": 33.3}, "RPBE against r²SCAN+rVV10": {"on_each_member's_sign": {"agree": 3, "disagree": 0}, "on_each_pair's_order": {"agree": 0, "disagree": 1, "too_close_to_tell": 2}, "mean_difference": 0.107, "mean_absolute_difference_as_percent_of_the_mean_size": 8.6, "mean_absolute_difference_in_changes_between_members_as_percent_of_their_mean_size": 104.8}, "ωB97M-V on a cluster against r²SCAN+rVV10": {"on_each_member's_sign": {"agree": 3, "disagree": 0}, "on_each_pair's_order": {"agree": 2, "disagree": 0, "too_close_to_tell": 1}, "mean_difference": 0.0933, "mean_absolute_difference_as_percent_of_the_mean_size": 6.7, "mean_absolute_difference_in_changes_between_members_as_percent_of_their_mean_size": 47.6}}}, {"quantity": "the largest rise on the whole way from the reactants to the products, any desorption included, in eV", "methods_and_checks": ["Plane-wave PAW DFT on slabs in VASP 6.6.1, with no zero-point terms. A learned potential proposed the structures, r²SCAN+rVV10 converged them, and any other method is a single point on those. Where 17 saddles from the same search were set against experiments, mostly for small molecules on silicon and metals, r²SCAN+rVV10's energy from the gas was off by 0.38 eV on average (70% of their mean size), and too low in 16. Against seven measured activation energies of eliminations from silanes, halodisilanes and germanes in the gas, r²SCAN+rVV10 with zero-point terms was off by 0.18 eV on average (8%), and missed our mark on the changes between like reactions (0.28 eV off, or about 100% of their mean size). On those molecules ωB97M-V (7%) and CCSD(T) (5%) met our marks. The highest step of one atom's removal didn't predict the measured activation energies of eight whole etches of Si and SiO₂, and missed our mark. Three of those, all by halogens or their atoms, had a stage for which no path to a stable product was found, and the other five were off by 0.8 eV on average (about 80%). These checks, and any counts of repeated searches, are from calculations in our DFT code, another code. The quickest 26 of 28 steps that were searched afresh in both codes had the same sort of outcome, though in one a search found only a part of the path. Their r²SCAN+rVV10 barriers and other energies differed by a mean 0.018 eV (under 2%), and by at most 0.05 eV but for two reaction energies (0.13 and 0.28 eV), whose searches probably found different products. The other 2 weren't compared. RPBE has no dispersion term, so can put a state that dispersion binds, as it does a large adsorbed molecule, far too high. The methods' agreement is therefore also counted without it. A value “on a cluster” is a hybrid's on the slab, corrected to the named method on a cluster that is cut from it, and so isn't independent of that hybrid's."], "members": [{"member": "HCl", "note": "Its own record lists a doubt. Its layer is crowded, and the value includes that strain or its relief.", "r²SCAN+rVV10": 1.38, "CCSD(T) on a cluster": 1.55, "HSE06-D3(BJ)": 1.41, "rev-vdW-DF2": 1.28, "RPBE": 1.52, "ωB97M-V on a cluster": 1.42}, {"member": "HF", "note": "Its own record lists a doubt. Its layer is crowded, and the value includes that strain or its relief.", "r²SCAN+rVV10": 1.29, "CCSD(T) on a cluster": 1.53, "HSE06-D3(BJ)": 1.44, "rev-vdW-DF2": 1.27, "RPBE": 1.49, "ωB97M-V on a cluster": 1.43}, {"member": "H₂O", "note": "Its own record lists a doubt. Its layer is crowded, and the value includes that strain or its relief.", "r²SCAN+rVV10": 1.5, "CCSD(T) on a cluster": 1.69, "HSE06-D3(BJ)": 1.61, "rev-vdW-DF2": 1.43, "RPBE": 1.48, "ωB97M-V on a cluster": 1.6}], "agreement": {"margin": 0.03, "all methods but CCSD(T) on a cluster and RPBE and ωB97M-V on a cluster": {"on_each_member's_sign": {"agree": 3, "disagree": 0}, "on_each_pair's_order": {"agree": 2, "disagree": 0, "too_close_to_tell": 1}}, "all methods": {"on_each_member's_sign": {"agree": 3, "disagree": 0}, "on_each_pair's_order": {"agree": 0, "disagree": 1, "too_close_to_tell": 2}}, "HSE06-D3(BJ) against r²SCAN+rVV10": {"on_each_member's_sign": {"agree": 3, "disagree": 0}, "on_each_pair's_order": {"agree": 2, "disagree": 0, "too_close_to_tell": 1}, "mean_difference": 0.0967, "mean_absolute_difference_as_percent_of_the_mean_size": 7.0, "mean_absolute_difference_in_changes_between_members_as_percent_of_their_mean_size": 57.1}, "rev-vdW-DF2 against r²SCAN+rVV10": {"on_each_member's_sign": {"agree": 3, "disagree": 0}, "on_each_pair's_order": {"agree": 2, "disagree": 0, "too_close_to_tell": 1}, "mean_difference": -0.0633, "mean_absolute_difference_as_percent_of_the_mean_size": 4.6, "mean_absolute_difference_in_changes_between_members_as_percent_of_their_mean_size": 38.1}, "CCSD(T) on a cluster against r²SCAN+rVV10": {"on_each_member's_sign": {"agree": 3, "disagree": 0}, "on_each_pair's_order": {"agree": 2, "disagree": 0, "too_close_to_tell": 1}, "mean_difference": 0.2, "mean_absolute_difference_as_percent_of_the_mean_size": 14.4, "mean_absolute_difference_in_changes_between_members_as_percent_of_their_mean_size": 33.3}, "RPBE against r²SCAN+rVV10": {"on_each_member's_sign": {"agree": 3, "disagree": 0}, "on_each_pair's_order": {"agree": 0, "disagree": 1, "too_close_to_tell": 2}, "mean_difference": 0.107, "mean_absolute_difference_as_percent_of_the_mean_size": 8.6, "mean_absolute_difference_in_changes_between_members_as_percent_of_their_mean_size": 104.8}, "ωB97M-V on a cluster against r²SCAN+rVV10": {"on_each_member's_sign": {"agree": 3, "disagree": 0}, "on_each_pair's_order": {"agree": 2, "disagree": 0, "too_close_to_tell": 1}, "mean_difference": 0.0933, "mean_absolute_difference_as_percent_of_the_mean_size": 6.7, "mean_absolute_difference_in_changes_between_members_as_percent_of_their_mean_size": 47.6}}}, {"quantity": "the saddle's energy from the gas, in eV", "methods_and_checks": ["Plane-wave PAW DFT on slabs in VASP 6.6.1, with no zero-point terms. A learned potential proposed the structures, r²SCAN+rVV10 converged them, and any other method is a single point on those. Where 17 saddles from the same search were set against experiments, mostly for small molecules on silicon and metals, r²SCAN+rVV10's energy from the gas was off by 0.38 eV on average (70% of their mean size), and too low in 16. Against seven measured activation energies of eliminations from silanes, halodisilanes and germanes in the gas, r²SCAN+rVV10 with zero-point terms was off by 0.18 eV on average (8%), and missed our mark on the changes between like reactions (0.28 eV off, or about 100% of their mean size). On those molecules ωB97M-V (7%) and CCSD(T) (5%) met our marks. The highest step of one atom's removal didn't predict the measured activation energies of eight whole etches of Si and SiO₂, and missed our mark. Three of those, all by halogens or their atoms, had a stage for which no path to a stable product was found, and the other five were off by 0.8 eV on average (about 80%). These checks, and any counts of repeated searches, are from calculations in our DFT code, another code. The quickest 26 of 28 steps that were searched afresh in both codes had the same sort of outcome, though in one a search found only a part of the path. Their r²SCAN+rVV10 barriers and other energies differed by a mean 0.018 eV (under 2%), and by at most 0.05 eV but for two reaction energies (0.13 and 0.28 eV), whose searches probably found different products. The other 2 weren't compared. RPBE has no dispersion term, so can put a state that dispersion binds, as it does a large adsorbed molecule, far too high. The methods' agreement is therefore also counted without it. A value “on a cluster” is a hybrid's on the slab, corrected to the named method on a cluster that is cut from it, and so isn't independent of that hybrid's."], "members": [{"member": "HCl", "note": "Its own record lists a doubt. Its layer is crowded, and the value includes that strain or its relief.", "r²SCAN+rVV10": 1.06, "CCSD(T) on a cluster": 1.26, "HSE06-D3(BJ)": 1.08, "rev-vdW-DF2": 0.97, "RPBE": 1.48, "ωB97M-V on a cluster": 1.12}, {"member": "HF", "note": "Its own record lists a doubt. Its layer is crowded, and the value includes that strain or its relief.", "r²SCAN+rVV10": 0.85, "CCSD(T) on a cluster": 1.16, "HSE06-D3(BJ)": 1.04, "rev-vdW-DF2": 0.86, "RPBE": 1.31, "ωB97M-V on a cluster": 1.04}, {"member": "H₂O", "note": "Its own record lists a doubt. Its layer is crowded, and the value includes that strain or its relief.", "r²SCAN+rVV10": 1.07, "CCSD(T) on a cluster": 1.3, "HSE06-D3(BJ)": 1.2, "rev-vdW-DF2": 1.03, "RPBE": 1.47, "ωB97M-V on a cluster": 1.2}], "agreement": {"margin": 0.03, "all methods but CCSD(T) on a cluster and RPBE and ωB97M-V on a cluster": {"on_each_member's_sign": {"agree": 3, "disagree": 0}, "on_each_pair's_order": {"agree": 2, "disagree": 0, "too_close_to_tell": 1}}, "all methods": {"on_each_member's_sign": {"agree": 3, "disagree": 0}, "on_each_pair's_order": {"agree": 2, "disagree": 0, "too_close_to_tell": 1}}, "HSE06-D3(BJ) against r²SCAN+rVV10": {"on_each_member's_sign": {"agree": 3, "disagree": 0}, "on_each_pair's_order": {"agree": 2, "disagree": 0, "too_close_to_tell": 1}, "mean_difference": 0.113, "mean_absolute_difference_as_percent_of_the_mean_size": 11.4, "mean_absolute_difference_in_changes_between_members_as_percent_of_their_mean_size": 77.3}, "rev-vdW-DF2 against r²SCAN+rVV10": {"on_each_member's_sign": {"agree": 3, "disagree": 0}, "on_each_pair's_order": {"agree": 2, "disagree": 0, "too_close_to_tell": 1}, "mean_difference": -0.04, "mean_absolute_difference_as_percent_of_the_mean_size": 4.7, "mean_absolute_difference_in_changes_between_members_as_percent_of_their_mean_size": 45.5}, "CCSD(T) on a cluster against r²SCAN+rVV10": {"on_each_member's_sign": {"agree": 3, "disagree": 0}, "on_each_pair's_order": {"agree": 2, "disagree": 0, "too_close_to_tell": 1}, "mean_difference": 0.247, "mean_absolute_difference_as_percent_of_the_mean_size": 24.8, "mean_absolute_difference_in_changes_between_members_as_percent_of_their_mean_size": 50.0}, "RPBE against r²SCAN+rVV10": {"on_each_member's_sign": {"agree": 3, "disagree": 0}, "on_each_pair's_order": {"agree": 2, "disagree": 0, "too_close_to_tell": 1}, "mean_difference": 0.427, "mean_absolute_difference_as_percent_of_the_mean_size": 43.0, "mean_absolute_difference_in_changes_between_members_as_percent_of_their_mean_size": 27.3}, "ωB97M-V on a cluster against r²SCAN+rVV10": {"on_each_member's_sign": {"agree": 3, "disagree": 0}, "on_each_pair's_order": {"agree": 2, "disagree": 0, "too_close_to_tell": 1}, "mean_difference": 0.127, "mean_absolute_difference_as_percent_of_the_mean_size": 12.8, "mean_absolute_difference_in_changes_between_members_as_percent_of_their_mean_size": 59.1}}}, {"quantity": "the adsorption energy, in eV", "methods_and_checks": ["Plane-wave PAW DFT on slabs in VASP 6.6.1, with no zero-point terms. A learned potential proposed the structures, r²SCAN+rVV10 converged them, and any other method is a single point on those. Where 17 saddles from the same search were set against experiments, mostly for small molecules on silicon and metals, r²SCAN+rVV10's energy from the gas was off by 0.38 eV on average (70% of their mean size), and too low in 16. Against seven measured activation energies of eliminations from silanes, halodisilanes and germanes in the gas, r²SCAN+rVV10 with zero-point terms was off by 0.18 eV on average (8%), and missed our mark on the changes between like reactions (0.28 eV off, or about 100% of their mean size). On those molecules ωB97M-V (7%) and CCSD(T) (5%) met our marks. The highest step of one atom's removal didn't predict the measured activation energies of eight whole etches of Si and SiO₂, and missed our mark. Three of those, all by halogens or their atoms, had a stage for which no path to a stable product was found, and the other five were off by 0.8 eV on average (about 80%). These checks, and any counts of repeated searches, are from calculations in our DFT code, another code. The quickest 26 of 28 steps that were searched afresh in both codes had the same sort of outcome, though in one a search found only a part of the path. Their r²SCAN+rVV10 barriers and other energies differed by a mean 0.018 eV (under 2%), and by at most 0.05 eV but for two reaction energies (0.13 and 0.28 eV), whose searches probably found different products. The other 2 weren't compared. RPBE has no dispersion term, so can put a state that dispersion binds, as it does a large adsorbed molecule, far too high. The methods' agreement is therefore also counted without it. A value “on a cluster” is a hybrid's on the slab, corrected to the named method on a cluster that is cut from it, and so isn't independent of that hybrid's."], "members": [{"member": "HCl", "note": "Its own record lists a doubt. Its layer is crowded, and the value includes that strain or its relief.", "r²SCAN+rVV10": -0.32, "CCSD(T) on a cluster": -0.29, "HSE06-D3(BJ)": -0.33, "rev-vdW-DF2": -0.31, "RPBE": -0.04, "ωB97M-V on a cluster": -0.3}, {"member": "HF", "note": "Its own record lists a doubt. Its layer is crowded, and the value includes that strain or its relief.", "r²SCAN+rVV10": -0.44, "CCSD(T) on a cluster": -0.37, "HSE06-D3(BJ)": -0.4, "rev-vdW-DF2": -0.42, "RPBE": -0.18, "ωB97M-V on a cluster": -0.39}, {"member": "H₂O", "note": "Its own record lists a doubt. Its layer is crowded, and the value includes that strain or its relief.", "r²SCAN+rVV10": -0.43, "CCSD(T) on a cluster": -0.38, "HSE06-D3(BJ)": -0.41, "rev-vdW-DF2": -0.4, "RPBE": -0.01, "ωB97M-V on a cluster": -0.4}], "agreement": {"margin": 0.03, "all methods but CCSD(T) on a cluster and RPBE and ωB97M-V on a cluster": {"on_each_member's_sign": {"agree": 3, "disagree": 0}, "on_each_pair's_order": {"agree": 2, "disagree": 0, "too_close_to_tell": 1}}, "all methods": {"on_each_member's_sign": {"agree": 2, "disagree": 0, "too_close_to_tell": 1}, "on_each_pair's_order": {"agree": 1, "disagree": 0, "too_close_to_tell": 2}}, "HSE06-D3(BJ) against r²SCAN+rVV10": {"on_each_member's_sign": {"agree": 3, "disagree": 0}, "on_each_pair's_order": {"agree": 2, "disagree": 0, "too_close_to_tell": 1}, "mean_difference": 0.0167, "mean_absolute_difference_as_percent_of_the_mean_size": 5.9, "mean_absolute_difference_in_changes_between_members_as_percent_of_their_mean_size": 41.7}, "rev-vdW-DF2 against r²SCAN+rVV10": {"on_each_member's_sign": {"agree": 3, "disagree": 0}, "on_each_pair's_order": {"agree": 2, "disagree": 0, "too_close_to_tell": 1}, "mean_difference": 0.02, "mean_absolute_difference_as_percent_of_the_mean_size": 5.0, "mean_absolute_difference_in_changes_between_members_as_percent_of_their_mean_size": 16.7}, "CCSD(T) on a cluster against r²SCAN+rVV10": {"on_each_member's_sign": {"agree": 3, "disagree": 0}, "on_each_pair's_order": {"agree": 2, "disagree": 0, "too_close_to_tell": 1}, "mean_difference": 0.05, "mean_absolute_difference_as_percent_of_the_mean_size": 12.6, "mean_absolute_difference_in_changes_between_members_as_percent_of_their_mean_size": 33.3}, "RPBE against r²SCAN+rVV10": {"on_each_member's_sign": {"agree": 2, "disagree": 0, "too_close_to_tell": 1}, "on_each_pair's_order": {"agree": 1, "disagree": 0, "too_close_to_tell": 2}, "mean_difference": 0.32, "mean_absolute_difference_as_percent_of_the_mean_size": 80.7, "mean_absolute_difference_in_changes_between_members_as_percent_of_their_mean_size": 133.3}, "ωB97M-V on a cluster against r²SCAN+rVV10": {"on_each_member's_sign": {"agree": 3, "disagree": 0}, "on_each_pair's_order": {"agree": 2, "disagree": 0, "too_close_to_tell": 1}, "mean_difference": 0.0333, "mean_absolute_difference_as_percent_of_the_mean_size": 8.4, "mean_absolute_difference_in_changes_between_members_as_percent_of_their_mean_size": 25.0}}}, {"quantity": "the reaction energy, in eV", "methods_and_checks": ["Plane-wave PAW DFT on slabs in VASP 6.6.1, with no zero-point terms. A learned potential proposed the structures, r²SCAN+rVV10 converged them, and any other method is a single point on those. Where 17 saddles from the same search were set against experiments, mostly for small molecules on silicon and metals, r²SCAN+rVV10's energy from the gas was off by 0.38 eV on average (70% of their mean size), and too low in 16. Against seven measured activation energies of eliminations from silanes, halodisilanes and germanes in the gas, r²SCAN+rVV10 with zero-point terms was off by 0.18 eV on average (8%), and missed our mark on the changes between like reactions (0.28 eV off, or about 100% of their mean size). On those molecules ωB97M-V (7%) and CCSD(T) (5%) met our marks. The highest step of one atom's removal didn't predict the measured activation energies of eight whole etches of Si and SiO₂, and missed our mark. Three of those, all by halogens or their atoms, had a stage for which no path to a stable product was found, and the other five were off by 0.8 eV on average (about 80%). These checks, and any counts of repeated searches, are from calculations in our DFT code, another code. The quickest 26 of 28 steps that were searched afresh in both codes had the same sort of outcome, though in one a search found only a part of the path. Their r²SCAN+rVV10 barriers and other energies differed by a mean 0.018 eV (under 2%), and by at most 0.05 eV but for two reaction energies (0.13 and 0.28 eV), whose searches probably found different products. The other 2 weren't compared. RPBE has no dispersion term, so can put a state that dispersion binds, as it does a large adsorbed molecule, far too high. The methods' agreement is therefore also counted without it. A value “on a cluster” is a hybrid's on the slab, corrected to the named method on a cluster that is cut from it, and so isn't independent of that hybrid's."], "members": [{"member": "HCl", "note": "Its own record lists a doubt. Its layer is crowded, and the value includes that strain or its relief. It's to the lowest product found, which is at another bond or site than the path. The path's own is +0.37 eV in r²SCAN+rVV10.", "r²SCAN+rVV10": -0.76, "HSE06-D3(BJ)": -0.82, "rev-vdW-DF2": -0.84, "RPBE": -1.13}, {"member": "HF", "note": "Its own record lists a doubt. Its layer is crowded, and the value includes that strain or its relief. It's to the lowest product found, which is at another bond or site than the path. The path's own is -0.34 eV in r²SCAN+rVV10.", "r²SCAN+rVV10": -1.26, "HSE06-D3(BJ)": -1.21, "rev-vdW-DF2": -1.27, "RPBE": -1.55}, {"member": "H₂O", "note": "Its own record lists a doubt. Its layer is crowded, and the value includes that strain or its relief. It's to the lowest product found. The path's own is -0.40 eV in r²SCAN+rVV10.", "r²SCAN+rVV10": -0.83, "HSE06-D3(BJ)": -0.81, "rev-vdW-DF2": -0.86, "RPBE": -1.18}], "agreement": {"margin": 0.03, "all methods but RPBE": {"on_each_member's_sign": {"agree": 3, "disagree": 0}, "on_each_pair's_order": {"agree": 2, "disagree": 0, "too_close_to_tell": 1}}, "all methods": {"on_each_member's_sign": {"agree": 3, "disagree": 0}, "on_each_pair's_order": {"agree": 2, "disagree": 0, "too_close_to_tell": 1}}, "HSE06-D3(BJ) against r²SCAN+rVV10": {"on_each_member's_sign": {"agree": 3, "disagree": 0}, "on_each_pair's_order": {"agree": 2, "disagree": 0, "too_close_to_tell": 1}, "mean_difference": 0.00333, "mean_absolute_difference_as_percent_of_the_mean_size": 4.6, "mean_absolute_difference_in_changes_between_members_as_percent_of_their_mean_size": 22.0}, "rev-vdW-DF2 against r²SCAN+rVV10": {"on_each_member's_sign": {"agree": 3, "disagree": 0}, "on_each_pair's_order": {"agree": 2, "disagree": 0, "too_close_to_tell": 1}, "mean_difference": -0.04, "mean_absolute_difference_as_percent_of_the_mean_size": 4.2, "mean_absolute_difference_in_changes_between_members_as_percent_of_their_mean_size": 14.0}, "RPBE against r²SCAN+rVV10": {"on_each_member's_sign": {"agree": 3, "disagree": 0}, "on_each_pair's_order": {"agree": 3, "disagree": 0}, "mean_difference": -0.337, "mean_absolute_difference_as_percent_of_the_mean_size": 35.4, "mean_absolute_difference_in_changes_between_members_as_percent_of_their_mean_size": 16.0}}}]}